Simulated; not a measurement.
{"formula": "Ca3LaAu2", "space_group": "Pmc2_1", "property": "electric field gradients and quadrupole couplings", "method": {"name": "r²SCAN", "program": "dft", "known_error": "These runs use's own PAW data, which differ from the ground state's."}, "notes": ["The gradients are for atoms at rest. Vzz is the tensor's principal value of largest size. A coupling is the size of eQVzz/h, for the isotope's tabulated quadrupole moment Q (Stone, IAEA, INDC(NDS)-0833, 2021). A site's number counts its element's sites in the structure's order.", "Spin–orbit coupling is left out, which can move the gradients at and beside Au. In our tests it moved some heavy elements' by next to nothing, and Bi's in Bi₂Se₃ by over half."], "caution": "Some of these results are doubtful; see the notes after them.", "values": {"sites": {"Ca1": {"Vzz_1e21_V_per_m2": 2.09, "asymmetry": 0.07, "isotope": "43Ca", "quadrupole_coupling_size_MHz": 2.06, "highest_NQR_line_MHz": 0.442}, "Ca2": {"Vzz_1e21_V_per_m2": 2.21, "asymmetry": 0.06, "isotope": "43Ca", "quadrupole_coupling_size_MHz": 2.19, "highest_NQR_line_MHz": 0.468}, "Ca3": {"Vzz_1e21_V_per_m2": -2.28, "asymmetry": 0.5, "isotope": "43Ca", "quadrupole_coupling_size_MHz": 2.25, "highest_NQR_line_MHz": 0.47}, "La": {"Vzz_1e21_V_per_m2": 8.03, "asymmetry": 0.37, "isotope": "139La", "quadrupole_coupling_size_MHz": 40.0, "highest_NQR_line_MHz": 8.45}, "Au1": {"Vzz_1e21_V_per_m2": -20.2, "asymmetry": 0.32, "Vzz_axis": "at 42° to its shortest bond (to Ca)", "isotope": "197Au", "quadrupole_coupling_size_MHz": 267, "highest_NQR_line_MHz": 136}, "Au2": {"Vzz_1e21_V_per_m2": -6.39, "asymmetry": 0.2, "Vzz_axis": "at 44° to its shortest bond (to Ca)", "isotope": "197Au", "quadrupole_coupling_size_MHz": 84.5, "highest_NQR_line_MHz": 42.5}}}, "structure": {"cell": {"a": 4.131, "b": 10.87, "c": 8.085}, "sites": [["Ca", "2a", 0, 0.0647, 0], ["Ca", "2a", 0, 0.2867, 0.3144], ["Ca", "2b", 0.5, 0.1929, 0.6588], ["La", "2b", 0.5, 0.4469, 0.9715], ["Au", "2a", 0, 0.4047, 0.686], ["Au", "2b", 0.5, 0.0818, 0.2944]], "relaxed_in": "r²SCAN", "starting_structure": "a calculated one from the Alexandria database"}, "ground_state": {"method": "r²SCAN", "program": "dft", "energy_above_hull_meV_per_atom": 27, "magnetic_order": "none"}, "notes_on_the_results": {"notes": ["By Löwdin's projections in the DFT code, Au1's d orbitals hold 9.59 electrons, and dxy + dx²−y² − (dxz + dyz)/2 − dz² is −0.02, with z along the axis of Vzz; Au2's d orbitals hold 9.68 electrons, and dxy + dx²−y² − (dxz + dyz)/2 − dz² is +0.01, with z along the axis of Vzz. These counts move charge from anions to cations, so they compare only between sites with like neighbours, and to about 0.03 electron. A positive imbalance makes Vzz more positive, but uneven p orbitals, which aren't counted, often outweigh it.", "The gradient at Au1 and Au2 is less sure than the known error says. Those of linear gold(I) were 11 to 38% too small, and those of square-planar gold(III) up to 1.9 mm/s off, most of all where the measured one is near zero.", "At Ca1, Ca2, Ca3 and La, a coarser mesh of k-points may change the gradient by up to a quarter, or by 0.04 × 10²¹ V/m² where it is small."]}, "run_times": {"this_property": ["r²SCAN single point with electric field gradients (12 atoms, 520 k-points): 2.0 min on 4 vCPUs (Intel Xeon).", "r²SCAN single point with electric field gradients on a coarser k-mesh as a check (12 atoms, 270 k-points): 1.7 min on 4 vCPUs (Intel Xeon).", "r²SCAN single point (12 atoms, 270 k-points): 25 s on 16 vCPUs (AMD EPYC).", "Together these used 21 vCPU-minutes."]}}